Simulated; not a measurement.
{"material": "amorphous SiO₂/largely crystalline HfO₂ with an oxide layer of 75% Te and 25% La", "family": "dipole layers between amorphous silica and largely crystalline hafnia", "design": {"dopant": "Te", "codopant": "La", "share": 25}, "added_cations_1e14_per_cm2": {"La": 1.81, "Te": 5.44}, "method": "Learned potentials made this structure. NEP89 quenched the two films, and PET-MAD relaxed them, and then, with every mass set to 25 u, melted the middle of the stack at 5000 K, held it at 3200 K for 4.5 ps, cooled it to 1400 K in 9 ps and then to 100 K, and relaxed it. r²SCAN at 500 eV (PAW, Γ point, dipole correction) then relaxed it for up to 12 steps, towards 0.12 eV/Å. Atoms tagged 0 stayed where the potentials put them, and those tagged 2 moved as one body. The undoped stacks' and crystalline oxides' values were calculated beforehand in the DFT code, with the same PAW files. A threshold shift is the vacuum step of a blank, which is the same stack with a layer of HfO₂, less this stack's.", "check_against_measurements": "This method missed its check: for six elements, differences between mean shifts were 0.32 V off, where 0.25 was allowed and predicting no change gives 0.44. That supports a large change's direction, and not its size. The other quantities are unchecked. No measured shift was compared for Te.", "limits": "There is no silicon channel, gate metal or fixed charge, and the layer was put at the interface by hand. The potentials have no explicit long-range electrostatics. PET-MAD's energies favour large dipoles more than r²SCAN's do, so it probably exaggerates differences between layers. The slab's free faces can set its gap. The melt's height is fixed by an assumed volume for each oxide, which the added thickness mostly repeats.", "note": "This is one small glass. Its step scatters from glass to glass by 0.6 to 1.2 V, depending on the layer, so only the mean of many is a prediction. A state's shares are as the DFT code divides it among the atoms, and another division would give other shares.", "zero_of_the_shifts": "The blank only adds HfO₂ to HfO₂, which should shift nothing, yet its vacuum step lies 0.26 ± 0.05 V from that of the stack with no layer, for an unknown cause. So the zero of these shifts is unsure by about that much, and those from the blank were mostly more negative than the measured ones.", "threshold_shift_of_all_cells_V": {"mean": -0.716, "standard_error": 0.081, "cells": 128, "mean_from_the_stack_with_no_layer": -0.451}, "r2SCAN": {"vacuum_step_hafnia_less_silica_eV": -1.589, "slab_gap_eV": 3.488, "highest_filled_state_shares": {"Si": 0.0, "O": 0.81, "Hf": 0.02, "La": 0.01, "Te": 0.16}, "lowest_empty_state_shares": {"Si": 0.02, "O": 0.44, "Hf": 0.11, "La": 0.03, "Te": 0.41}, "threshold_shift_V": -0.252, "largest_force_left_eV_per_angstrom": 1.623, "dopants": {"La": {"effective_coordination_number": 5.23, "oxygen_bond_angstrom": 2.388, "share_of_its_oxygens_on_Si": 0.09, "share_of_its_oxygens_on_Hf": 0.73}, "Te": {"effective_coordination_number": 3.06, "oxygen_bond_angstrom": 1.924, "share_of_its_oxygens_on_Si": 0.47, "share_of_its_oxygens_on_Hf": 0.26}}, "Si_O_Si_bridges": 42, "oxygens_on_one_Si": 12, "O_O_bonds": 0}, "structure_from_the_learned_potentials": {"cell_angstrom": [10.5, 10.5, 30.0], "elements": "Si O O O O Si Si O O O Si O Si O O Si Si O Si Si O O O O O O O Si O O Si O O O O O O O Si O Si Si O O Si O Si O O O O Si O O O O Si O O O Si O O Si O O Si O O Si Si Si O O O O Hf O O Hf Hf O O O O O Hf O O O O O Hf O O O Hf O O O O O O Hf O O Hf Hf Hf O O O O O Hf O O Hf Hf Hf O O Hf O O Hf O O O O Hf Hf O O Hf O Hf O Hf Hf O Hf Hf O O La La Te O O O O O Te Te O O O O Te Te Te O O O O O", "tags": "11111010010010001101010101001101001111001001101010010010000111100101101111211121121112111212112221221111212212122111111222222121212211222212222211111111111111111111111", "positions_angstrom": [[0.7, 8.257, 13.393], [6.072, 6.125, 11.064], [0.754, 8.406, 11.764], [8.133, 1.717, 13.286], [3.338, 5.128, 14.626], [1.683, 9.349, 5.919], [9.098, 7.058, 9.589], [3.358, 4.165, 8.515], [4.925, 0.256, 5.677], [8.701, 6.162, 10.903], [9.61, 0.079, 6.104], [5.833, 0.377, 8.144], [4.177, 2.178, 11.415], [0.012, 7.313, 8.796], [5.95, 8.423, 5.348], [5.747, 9.278, 8.414], [7.614, 2.415, 9.867], [4.532, 0.566, 11.728], [7.364, 8.308, 6.192], [6.726, 9.912, 15.559], [2.105, 6.207, 7.763], [1.852, 7.163, 13.808], [8.967, 1.576, 5.926], [8.764, 1.897, 10.855], [4.511, 8.769, 7.468], [5.654, 9.264, 10.017], [7.072, 8.589, 7.775], [4.584, 9.181, 5.874], [6.36, 1.46, 10.168], [5.425, 2.984, 12.085], [1.116, 0.447, 8.224], [5.22, 9.78, 14.95], [8.209, 4.13, 6.616], [3.106, 8.949, 5.196], [7.665, 4.606, 12.642], [3.718, 5.329, 11.988], [5.181, 5.566, 19.098], [7.895, 6.519, 15.476], [8.014, 2.541, 6.848], [8.266, 6.064, 8.516], [7.384, 5.192, 11.123], [0.682, 6.831, 7.391], [0.907, 7.991, 6.313], [9.796, 10.41, 11.955], [5.879, 0.104, 10.946], [1.533, 2.036, 8.209], [8.462, 0.794, 12.002], [8.243, 2.182, 8.42], [1.747, 4.943, 10.339], [2.145, 10.183, 7.231], [6.48, 2.259, 6.44], [10.422, 9.437, 10.793], [10.131, 0.107, 7.661], [10.202, 5.732, 6.735], [7.183, 10.281, 11.859], [7.892, 6.78, 6.022], [8.597, 5.654, 6.966], [3.987, 2.076, 7.249], [8.492, 9.428, 5.784], [7.288, 3.978, 10.068], [2.37, 4.446, 11.801], [3.787, 6.526, 9.726], [9.841, 7.637, 14.036], [5.31, 1.259, 6.881], [0.48, 10.253, 5.225], [3.731, 2.022, 9.82], [3.064, 2.584, 8.448], [0.905, 10.245, 9.737], [4.34, 7.893, 12.059], [2.675, 5.5, 9.082], [4.489, 6.521, 11.215], [1.768, 5.583, 14.338], [6.987, 1.03, 15.622], [6.877, 9.321, 17.048], [1.865, 9.346, 22.99], [1.333, 4.756, 13.004], [7.064, 9.736, 18.991], [7.207, 1.403, 18.104], [8.863, 9.346, 22.988], [3.643, 9.407, 19.665], [1.863, 6.873, 20.66], [3.615, 9.02, 24.803], [10.1, 1.03, 15.926], [5.686, 7.175, 14.237], [0.163, 0.247, 21.163], [1.86, 1.373, 22.788], [0.198, 4.19, 19.348], [0.131, 5.416, 21.138], [3.574, 5.47, 21.086], [5.364, 4.094, 22.989], [7.196, 2.725, 20.635], [8.865, 4.098, 22.992], [5.259, 6.775, 20.67], [1.77, 5.526, 19.15], [3.613, 1.327, 24.743], [0.113, 6.579, 24.753], [3.615, 10.459, 23.272], [9.034, 0.136, 19.176], [7.114, 6.578, 24.748], [1.865, 4.098, 22.987], [6.494, 3.407, 16.725], [7.036, 0.181, 21.05], [3.62, 0.244, 21.176], [5.358, 1.66, 20.666], [0.116, 3.768, 24.802], [8.076, 8.169, 19.676], [5.364, 7.873, 24.379], [0.113, 10.461, 23.273], [8.622, 2.202, 16.47], [7.112, 3.768, 24.804], [1.843, 2.994, 19.07], [0.113, 9.021, 24.802], [8.862, 1.374, 22.792], [3.624, 2.761, 20.866], [3.48, 4.272, 19.318], [2.385, 1.496, 15.21], [1.936, 0.238, 19.175], [8.823, 1.409, 20.71], [8.961, 6.769, 20.675], [8.863, 7.874, 24.379], [8.865, 6.625, 22.794], [3.615, 6.578, 24.751], [5.363, 2.622, 24.378], [5.361, 1.373, 22.792], [0.113, 1.328, 24.745], [1.835, 1.631, 20.64], [7.112, 9.019, 24.803], [1.078, 9.671, 14.109], [5.362, 6.621, 22.795], [0.117, 7.996, 20.708], [8.864, 2.622, 24.378], [1.863, 7.875, 24.382], [10.402, 2.725, 20.686], [7.117, 5.784, 21.06], [0.114, 5.213, 23.279], [5.365, 9.344, 22.986], [3.615, 5.211, 23.277], [7.114, 1.327, 24.749], [0.291, 9.456, 19.276], [7.114, 5.21, 23.277], [1.862, 6.625, 22.798], [1.864, 2.623, 24.374], [7.115, 10.461, 23.275], [3.614, 3.769, 24.802], [10.334, 8.744, 17.532], [9.864, 6.77, 16.684], [7.164, 4.308, 18.896], [7.8, 7.411, 13.864], [9.228, 5.698, 18.954], [3.719, 7.426, 16.025], [8.444, 3.498, 15.009], [2.09, 8.236, 19.118], [7.789, 9.213, 14.545], [1.327, 0.175, 15.801], [6.969, 3.181, 13.74], [3.476, 4.583, 17.269], [3.584, 7.985, 21.112], [5.122, 0.335, 19.059], [9.369, 3.281, 18.018], [5.532, 1.843, 17.252], [4.453, 5.65, 16.082], [4.187, 8.326, 14.094], [9.107, 8.61, 10.185], [2.788, 2.885, 11.941], [0.844, 5.484, 15.613], [5.457, 8.394, 19.477], [5.087, 2.886, 18.889]]}, "structure_after_r2SCAN": {"cell_angstrom": [10.5, 10.5, 30.0], "elements": "Si O O O O Si Si O O O Si O Si O O Si Si O Si Si O O O O O O O Si O O Si O O O O O O O Si O Si Si O O Si O Si O O O O Si O O O O Si O O O Si O O Si O O Si O O Si Si Si O O O O Hf O O Hf Hf O O O O O Hf O O O O O Hf O O O Hf O O O O O O Hf O O Hf Hf Hf O O O O O Hf O O Hf Hf Hf O O Hf O O Hf O O O O Hf Hf O O Hf O Hf O Hf Hf O Hf Hf O O La La Te O O O O O Te Te O O O O Te Te Te O O O O O", "tags": "11111010010010001101010101001101001111001001101010010010000111100101101111211121121112111212112221221111212212122111111222222121212211222212222211111111111111111111111", "positions_angstrom": [[0.353, 8.213, 13.303], [6.035, 6.031, 11.17], [0.628, 8.41, 11.704], [8.216, 1.817, 13.372], [2.992, 5.232, 14.609], [1.683, 9.349, 5.919], [9.08, 7.058, 9.588], [3.358, 4.165, 8.515], [4.925, 0.256, 5.677], [8.654, 6.184, 10.926], [9.61, 0.079, 6.104], [5.833, 0.377, 8.144], [4.148, 2.166, 11.413], [0.012, 7.313, 8.796], [5.95, 8.423, 5.348], [5.747, 9.278, 8.414], [7.612, 2.431, 9.868], [4.49, 0.55, 11.681], [7.364, 8.308, 6.192], [6.238, 9.827, 15.352], [2.105, 6.207, 7.763], [1.444, 7.094, 13.722], [8.967, 1.576, 5.926], [8.743, 1.962, 10.898], [4.511, 8.769, 7.468], [5.695, 9.277, 10.026], [7.072, 8.589, 7.775], [4.584, 9.181, 5.874], [6.355, 1.475, 10.156], [5.372, 2.955, 12.12], [1.116, 0.447, 8.224], [4.964, 9.782, 14.318], [8.209, 4.13, 6.616], [3.106, 8.949, 5.196], [7.669, 4.542, 12.736], [3.6, 5.346, 12.024], [4.194, 5.444, 18.955], [7.674, 6.324, 15.461], [8.014, 2.541, 6.848], [8.266, 6.064, 8.516], [7.392, 5.149, 11.208], [0.682, 6.831, 7.391], [0.907, 7.991, 6.313], [9.737, 10.435, 11.917], [5.879, 0.131, 10.953], [1.533, 2.036, 8.209], [8.452, 0.881, 12.061], [8.243, 2.182, 8.42], [1.716, 4.936, 10.293], [2.145, 10.183, 7.231], [6.48, 2.259, 6.44], [10.34, 9.47, 10.741], [10.131, 0.107, 7.661], [10.202, 5.732, 6.735], [7.145, 10.397, 11.948], [7.892, 6.78, 6.022], [8.597, 5.654, 6.966], [3.987, 2.076, 7.249], [8.492, 9.428, 5.784], [7.287, 3.989, 10.098], [2.293, 4.406, 11.758], [3.804, 6.501, 9.741], [9.446, 7.584, 13.792], [5.31, 1.259, 6.881], [0.48, 10.253, 5.225], [3.724, 2.028, 9.815], [3.064, 2.584, 8.448], [0.879, 10.261, 9.732], [4.395, 7.873, 12.041], [2.675, 5.5, 9.082], [4.468, 6.452, 11.237], [1.41, 5.516, 14.206], [6.68, 0.879, 15.445], [5.891, 9.327, 16.841], [0.85, 9.324, 22.768], [1.15, 4.66, 12.856], [6.059, 9.711, 18.788], [6.14, 1.457, 17.893], [7.849, 9.324, 22.767], [2.656, 9.329, 19.435], [0.868, 6.831, 20.455], [2.601, 8.998, 24.581], [9.705, 0.811, 16.121], [5.237, 7.081, 14.515], [-0.916, 0.186, 20.912], [0.846, 1.351, 22.567], [-0.82, 4.087, 19.377], [-0.884, 5.4, 20.974], [2.526, 5.421, 20.858], [4.349, 4.072, 22.767], [6.128, 2.74, 20.385], [7.85, 4.076, 22.77], [4.252, 6.698, 20.472], [0.676, 5.471, 18.935], [2.599, 1.305, 24.521], [-0.902, 6.557, 24.531], [2.601, 10.437, 23.05], [8.076, 0.225, 18.76], [6.1, 6.556, 24.526], [0.851, 4.076, 22.765], [5.205, 3.444, 16.354], [6.099, 0.191, 20.779], [2.611, 0.178, 20.95], [4.359, 1.612, 20.418], [-0.898, 3.746, 24.58], [7.223, 8.25, 19.502], [4.349, 7.852, 24.157], [-0.901, 10.439, 23.051], [8.07, 1.676, 16.744], [6.098, 3.746, 24.582], [0.791, 2.931, 18.919], [-0.901, 9.0, 24.58], [7.847, 1.352, 22.57], [2.637, 2.699, 20.651], [2.437, 4.213, 19.086], [2.09, 0.945, 15.947], [0.908, 0.14, 18.982], [7.845, 1.501, 20.381], [7.942, 6.722, 20.445], [7.849, 7.852, 24.157], [7.851, 6.603, 22.573], [2.601, 6.556, 24.529], [4.349, 2.6, 24.156], [4.347, 1.351, 22.57], [-0.901, 1.306, 24.523], [0.863, 1.548, 20.453], [6.098, 8.997, 24.581], [0.662, 9.616, 14.1], [4.347, 6.599, 22.573], [-0.866, 7.922, 20.536], [7.85, 2.601, 24.156], [0.849, 7.853, 24.16], [9.525, 2.686, 20.775], [6.122, 5.782, 20.826], [-0.9, 5.191, 23.058], [4.35, 9.322, 22.764], [2.6, 5.19, 23.055], [6.1, 1.305, 24.527], [-0.767, 9.394, 19.128], [6.1, 5.188, 23.055], [0.848, 6.603, 22.576], [0.85, 2.601, 24.152], [6.101, 10.439, 23.053], [2.599, 3.747, 24.58], [9.336, 8.587, 17.41], [9.643, 6.498, 16.723], [6.167, 4.215, 18.535], [7.48, 7.273, 13.918], [8.238, 5.555, 18.767], [2.933, 7.516, 16.205], [7.988, 3.246, 15.556], [1.082, 8.15, 18.896], [7.47, 8.998, 14.704], [0.745, -0.327, 15.989], [6.905, 3.125, 13.864], [2.478, 4.705, 17.138], [2.585, 7.94, 20.89], [4.118, 0.245, 18.852], [8.311, 2.874, 18.449], [4.496, 1.816, 16.942], [3.746, 5.827, 16.285], [3.87, 8.233, 13.935], [9.037, 8.636, 10.114], [2.748, 2.86, 11.928], [0.349, 5.285, 15.34], [4.53, 8.318, 19.322], [3.971, 2.768, 18.568]]}, "run_times": ["melt and quench of 2 cells with the learned potential PET-MAD, 64 runs (167 atoms): 2,096 to 5,328 s each on 4 vCPUs (AMD EPYC, Intel Xeon).", "r²SCAN relaxation, 128 runs (167 atoms): 142 to 1,165 s each on 16 vCPUs (AMD EPYC, Intel Xeon).", "HSE06 single point, 4 runs (167 atoms): 651 to 1,505 s each on 16 vCPUs (AMD EPYC, Intel Xeon)."]}